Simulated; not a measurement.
{"formula": "VCo6Ga", "space_group": "P4/mmm", "property": "relaxed structure and formation energy", "method": {"name": "r²SCAN", "program": "dft", "known_error": "On magnetic metals in our tests, it missed measured formation enthalpies by 0.08 eV per atom and volumes by 2% on average. Its competing phases and elements may have used any of our builds. Put on one zero, their energies agreed within 0.13 meV per atom in nine of ten, but about one magnetic run in fifty ended in another state."}, "notes": ["A learned potential took the relaxation's first steps, and DFT finished it. No distortion of lower symmetry was looked for, except any that an order of spins or orbitals brings, so the crystal may be unstable against one.", "The hull is built from a list of measured and predicted phases of these elements, in the same method. Most of those were relaxed by a learned potential and then loosely by DFT, which in a few left the potential's cell as it was.", "In our tests the cohesive energies of 22 transition metals missed by 0.4 eV per atom on average, and a compound carries its elements' errors in proportion.", "The states at the Fermi level are averaged over about 0.1 eV.", "A label such as Co1 counts that element's sites, in the structure's order.", "The formation energy is relative to bcc V, ferromagnetic fcc Co (lower in r²SCAN than its usual form) and α-Ga.", "Our list of phases has no other structure of this formula, so none was compared.", "r²SCAN puts the magnetic metals Cr, Fe and Co too low in energy beside many of their compounds, so one that has been made can seem unstable, most of all where that element is among its competing phases. In our tests, the formation energies of CoSb, Co₂P, Zr₂Co, HfCo₂, FeGe, FeSi and Cr₃Si lay about 0.1 to 0.2 eV per atom above measured ones, but those of Pt's alloys with Cr or Fe (CrPt₃, FePt, FePt₃ and Fe₃Pt) lay about as far below.", "r²SCAN can give a metal moments that are too large, or that the real one lacks, and can choose the wrong order."], "structure": {"cell": {"a": 3.568, "c": 7.095}, "sites": [["V", "1a", 0, 0, 0], ["Co", "1c", 0.5, 0.5, 0], ["Co", "1d", 0.5, 0.5, 0.5], ["Co", "4i", 0, 0.5, 0.2457], ["Ga", "1b", 0, 0, 0.5]], "relaxed_in": "r²SCAN", "before_relaxation": {"source": "a guess, made by putting other elements into another crystal's structure, and relaxing or resizing it with learned potentials", "space_group": "P4/mmm", "cell": {"a": 3.556, "c": 7.146}, "sites": [["V", "1a", 0, 0, 0], ["Co", "1c", 0.5, 0.5, 0], ["Co", "1d", 0.5, 0.5, 0.5], ["Co", "4i", 0, 0.5, 0.2455], ["Ga", "1b", 0, 0, 0.5]]}}, "values": {"formation_energy_eV_per_atom": -0.029, "energy_above_hull_meV_per_atom": 130, "cohesive_energy_eV_per_atom": 4.51, "band_gap_eV": 0.0, "states_at_fermi_level_per_eV_per_atom": 0.82, "unenhanced_sommerfeld_coefficient_mJ_per_K2_per_mol_of_atoms": 1.94, "density_g_per_cm3": 8.72, "volume_Å3_per_atom": 11.29, "magnetic_order": "ferrimagnetic", "kind_of_order_is_decided_in_this_method": true, "net_moment_μB_per_formula_unit": 6.73, "dimensions_of_bonding": 3, "is_polar": false, "nearest_neighbours_Å": {"Co–Co": 2.49, "V–Co": 2.49, "Co–Ga": 2.52}, "neighbours": {"V": "12 Co (8 at 2.49 and 4 at 2.52 Å) [cuboctahedron]", "Co1": "8 Co at 2.49 Å and 4 V at 2.52 Å [cuboctahedron]", "Co2": "4 Ga at 2.52 Å and 8 Co at 2.54 Å [cuboctahedron]", "Co3": "2 V at 2.49 Å, 8 Co (2 at 2.49, 4 at 2.52 and 2 at 2.54 Å) and 2 Ga at 2.54 Å [cuboctahedron]", "Ga": "12 Co (4 at 2.52 and 8 at 2.54 Å) [cuboctahedron]"}, "shortest_distances_of_other_pairs_Å": {"V–Ga": 3.55, "V–V": 3.57, "Ga–Ga": 3.57}, "lowest_mixture_of_other_formulas": [{"formula": "Co2VGa", "space_group": "Fm-3m", "share_of_atoms": 0.5, "formation_energy_eV_per_atom": -0.318, "structure_is_from": "the Materials Project"}, {"formula": "Co", "share_of_atoms": 0.5}], "energy_above_that_mixture_meV_per_atom": 130}, "notes_on_the_results": {"notes": ["The relaxed crystal is itself among the listed phases, one built by analogy with a form of VNi₆Ga."]}, "run_times": {"relaxation_and_ground_state": ["The learned potential PET-OMat, first guess at the structure, which DFT may not use (8 atoms): 7 s on 4 vCPUs (AMD EPYC).", "r²SCAN single point, 2 runs (8 atoms, spin-polarised): 21 s (100 k-points) and 38 s (384 k-points, light settings) on 4 vCPUs (AMD EPYC).", "r²SCAN relaxation, 3 runs (spin-polarised): from 16 s (16 atoms, 210 k-points, 2 steps) to 58 s (16 atoms, 216 k-points, 15 steps) on 16 vCPUs (AMD EPYC), summing to 92 s.", "r²SCAN single point, 31 runs (8 atoms): from 8 s (384 k-points, light settings) to 59 s (384 k-points, spin-polarised, light settings) on 4 vCPUs (AMD EPYC), summing to 14 min.", "r²SCAN single point, 7 runs (16 atoms, spin-polarised): from 7 s (192 k-points, light settings) to 35 s (200 k-points, light settings) on 16 vCPUs (AMD EPYC), summing to 2.0 min.", "r²SCAN single point with band energies (8 atoms, 968 k-points, bands at 234 k-points, spin-polarised): 15 s on 16 vCPUs (AMD EPYC).", "Together these used 2.0 vCPU-hours."]}}